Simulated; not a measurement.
{"formula": "ZrPd6Pt", "space_group": "P4/mmm", "property": "plasma frequency and Fermi velocity", "method": {"name": "r²SCAN", "program": "The DFT code and BoltzTraP2 26.3.1", "known_error": "In our tests on 28 metals, its plasma frequencies missed the measured ones by 13% in the median and were mostly too high, most of all in the magnets Fe and FeSn, at 1.7 and 2.6 times the measured."}, "notes": ["BoltzTraP2 interpolated the bands from 2574 irreducible k-points. The sums over the Fermi surface are at 300 K, without spin–orbit coupling. The plasma frequency is Drude's, unscreened. All electrons are taken to have one mean free path λ, which isn't calculated. Correlations that make electrons heavier are left out."], "structure": {"cell": {"a": 5.57, "c": 4.003}, "sites": [["Zr", "1a", 0, 0, 0], ["Pd", "2f", 0, 0.5, 0], ["Pd", "4k", 0.2504, 0.2504, 0.5], ["Pt", "1c", 0.5, 0.5, 0]], "relaxed_in": "r²SCAN", "starting_structure": "a calculated one from the Alexandria database"}, "values": {"plasma_frequency_eV": 4.05, "rms_fermi_velocity_1e5_m_per_s": 3.54, "resistivity_times_mean_free_path_1e-16_ohm_m2": 13.2, "lowest_plasma_frequency_eV": 3.65, "highest_plasma_frequency_eV": 4.24, "resistivity_times_mean_free_path_along_best_axis_1e-16_ohm_m2": 12.8, "resistivity_times_mean_free_path_along_worst_axis_1e-16_ohm_m2": 14.1}, "ground_state": {"method": "r²SCAN", "program": "dft", "energy_above_hull_meV_per_atom": 61, "magnetic_order": "none"}, "notes_on_the_results": {"notes": ["The plasma frequency is 4.24 eV in the ab plane and 3.65 along c, with a root mean square of 4.05. On their own k-mesh, these sums have 0.77 states per eV and atom at the Fermi level.", "The resistivity times λ is 12.8 × 10⁻¹⁶ Ω m² in the ab plane and 14.1 along c, with a harmonic mean of 13.2."]}, "run_times": {"this_property": ["r²SCAN single point with band energies, 2 runs (8 atoms, 350 k-points): 27 s (bands at 70 k-points) and 32 s (bands at 165 k-points) on 4 vCPUs (Intel Xeon).", "r²SCAN single point with band energies, 9 runs (8 atoms, 350 k-points): from 8 s to 25 s (both of those: bands at 320 k-points) on 16 vCPUs, summing to 2.6 min.", "BoltzTraP2, band interpolation and Boltzmann transport, 5 runs (8 atoms, 8 bands): from 7 s (70 irreducible k-points) to 55 s (2,574 irreducible k-points) on 4 vCPUs (AMD EPYC), summing to 97 s.", "Together these used 52 vCPU-minutes."]}}